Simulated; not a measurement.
{"formula": "Na2Pd(SO4)2", "space_group": "P-1", "property": "effective masses", "method": {"name": "r²SCAN without spin–orbit coupling or phonons, as the bare bands' conductivity masses, averaged over each edge's carriers at 300 K", "program": "The DFT code and BoltzTraP2 26.3.1"}, "notes": ["A carrier's mass is the harmonic mean over directions.", "The distance to the next band is the least at one k-point, among the states within 0.1 eV of the edge.", "Values are capped at 50 mₑ. A heavier mass is only rough, and the interpolation's noise can make it far too light.", "Coordinates of k are in the reciprocal axes of the conventional cell.", "The remaining notes are on the crystal's structure and ground state.", "In our tests on compounds of Rh, Ir, Pd, Pt or Au with oxygen or a halogen, the gap in r²SCAN was typically 30 to 50% narrower than HSE06's, which may itself be too wide."], "caution": "Some of these results are doubtful; see the notes after them.", "structure": {"cell": {"a": 4.789, "b": 5.903, "c": 6.875, "alpha": 75.34, "beta": 87.02, "gamma": 70.38}, "sites": [["Na", "2i", 0.3148, 0.2783, 0.3081], ["Pd", "1a", 0, 0, 0], ["S", "2i", 0.3796, 0.3114, 0.7843], ["O", "2i", 0.216, 0.5691, 0.6863], ["O", "2i", 0.2417, 0.2267, 0.9809], ["O", "2i", 0.3189, 0.6918, 0.1553], ["O", "2i", 0.4059, 0.1416, 0.6578]], "relaxed_in": "r²SCAN", "starting_structure": "a calculated one from the Open Quantum Materials Database"}, "values": {"electron_mass_mₑ": 19, "electron_masses_by_direction_mₑ": {"at 8° from a": 8.3, "at 14° from the normal to the ac plane": 37, "at 12° from c": "over 50"}, "electron_density_of_states_mass_mₑ": 19, "effective_density_of_conduction_states_at_300_K_per_cm3": 2e+21, "conduction_bottom_at": "near k = (0.39, 0.49, −0.08)", "distance_to_the_next_conduction_band_eV": 3.37, "hole_mass_mₑ": 12, "hole_masses_by_direction_mₑ": {"at 16° from a": 5.2, "at 19° from the normal to the ac plane": 21, "at 4° from the normal to the ab plane": "over 50"}, "hole_density_of_states_mass_mₑ": 14, "effective_density_of_valence_states_at_300_K_per_cm3": 1.3e+21, "valence_top_at": "zone-boundary point k = (0.5, 0.5, 0)", "distance_to_the_next_valence_band_eV": 0.12}, "ground_state": {"method": "r²SCAN", "program": "dft", "energy_above_hull_meV_per_atom": 0, "magnetic_order": "none"}, "notes_on_the_results": {"notes": ["The conduction band comes within 0.02 eV of its bottom at the zone-boundary point k = (0.5, 0.5, 0) too.", "Electrons, whose edge lies at a point near k = (0.39, 0.49, −0.08): 8.29 mₑ at 8° from a, 36.6 at 14° from the normal to the ac plane and 100 at 12° from c, with a harmonic mean of 19.0. Their band comes within 0.02 eV of that edge at the zone-boundary point k = (0.5, 0.5, 0), where the gap counts as direct. Their density-of-states mass, with all bands and valleys, is 18.7 mₑ. At the edge's own wavevector, the next band lies 5.05 eV higher. Among the states within 0.1 eV of the edge, that vertical distance falls to about 3.37 eV.", "Holes, whose edge lies at the zone-boundary point k = (0.5, 0.5, 0): 5.25 mₑ at 16° from a, 20.7 at 19° from the normal to the ac plane and 170 at 4° from the normal to the ab plane, with a harmonic mean of 12.3. Their density-of-states mass, with all bands and valleys, is 14.0 mₑ. At the edge's own wavevector, the next band lies 0.37 eV lower. Among the states within 0.1 eV of the edge, that vertical distance falls to about 0.12 eV.", "The gap of these bands, 2.11 eV, is well under HSE06's with spin–orbit coupling, 3.76, so their edges may be other states than the real ones, or have other shapes."], "on_the_method": {"known_error": "We have no test on bands as narrow as its electrons' and holes', whose masses depend strongly on the functional, and whose real carriers often hop as small polarons."}}, "run_times": {"this_property": ["r²SCAN single point with band energies, 4 runs (13 atoms, 60 k-points): from 9 s (bands at 158 k-points) to 19 s (bands at 292 k-points) on 16 vCPUs, summing to 58 s.", "r²SCAN single point with band energies (13 atoms, 60 k-points, bands at 1 k-point): 10 s on 4 vCPUs (Intel Xeon).", "BoltzTraP2, band interpolation and Boltzmann transport (13 atoms, 4 bands, 422 irreducible k-points): 4 s on 4 vCPUs (Intel Xeon).", "Together these used 16 vCPU-minutes."]}}